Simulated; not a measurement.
{"formula": "C14H8F16I2N2", "space_group": "P-1", "property": "Bader charges", "method": {"name": "r²SCAN+rVV10, with Bader's analysis of the density", "program": "our DFT code", "known_error": "In our tests on over 100 crystals, our DFT code's and VASP's mean charges of an element differed by 0.01 e in the median, and by about 0.3 e at most, in perchlorates, where our DFT code's match a calculation with all the electrons."}, "notes": ["Sites are numbered by element in the order of the structure's list, and are given only where an element's atoms differ by 0.05 e or more.", "A Bader charge is not an oxidation state: in a salt it's usually smaller, and in an alloy it also counts how the atoms share the space.", "Our own script averages the atoms' charges, and gives any maximum of the density on a bond between two like atoms of a non-metal or metalloid to those atoms.", "The values leave out spin–orbit coupling.", "The remaining notes are on the crystal's structure and ground state.", "In a crystal of molecules, the gap in r²SCAN+rVV10 was typically 35 to 45% narrower than by G₀W₀ in our tests.", "With spin–orbit coupling a gap in r²SCAN+rVV10 is usually too narrow, so it needn't be nearer the real one than the gap without."], "structure": {"cell": {"a": 5.214, "b": 7.39, "c": 14.3, "alpha": 93.05, "beta": 96.12, "gamma": 111.04}, "sites": [["C", "2i", 0.0209, 0.4332, 0.4598], ["C", "2i", 0.0586, 0.2407, 0.0748], ["C", "2i", 0.0866, 0.9364, 0.9982], ["C", "2i", 0.1055, 0.6396, 0.9149], ["C", "2i", 0.2028, 0.8916, 0.6498], ["C", "2i", 0.2546, 0.7293, 0.5885], ["C", "2i", 0.4575, 0.0183, 0.7215], ["H", "2i", 0.1021, 0.1942, 0.144], ["H", "2i", 0.1181, 0.8862, 0.0676], ["H", "2i", 0.2576, 0.3321, 0.0546], ["H", "2i", 0.2908, 0.0216, 0.9798], ["N", "2i", 0.2404, 0.5467, 0.9074], ["I", "2i", 0.3825, 0.2569, 0.7934], ["F", "2i", 0.0104, 0.193, 0.3015], ["F", "2i", 0.1338, 0.0074, 0.5911], ["F", "2i", 0.1358, 0.5429, 0.3923], ["F", "2i", 0.1941, 0.3495, 0.497], ["F", "2i", 0.3214, 0.9158, 0.3247], ["F", "2i", 0.3945, 0.6438, 0.6435], ["F", "2i", 0.4104, 0.8152, 0.5229], ["F", "2i", 0.4908, 0.0935, 0.2131]], "relaxed_in": "r²SCAN+rVV10", "starting_structure": "a measured one from the Crystallography Open Database"}, "values": {"mean_charges_e": {"C": 0.88, "H": 0.06, "N": -1.34, "I": 0.22, "F": -0.66}, "charges_of_unlike_sites_e": {"C1": 1.3, "C2": 0.09, "C3": 0.04, "C4": 0.96, "C5": 1.3, "C6": 1.31, "C7": 1.15, "H1": 0.09, "H2": 0.03, "H3": 0.12, "H4": 0.02}, "mean_basin_volumes_Å3": {"C": 6.3, "H": 6.3, "N": 22.4, "I": 45.7, "F": 14.2}}, "ground_state": {"method": "r²SCAN+rVV10", "program": "our DFT code", "energy_above_hull_meV_per_atom": 295, "magnetic_order": "none"}, "run_times": {"this_property": ["Our DFT code, r²SCAN+rVV10 single point with Bader charges (42 atoms, 84 k-points): 36 s on 16 vCPUs (Intel Xeon)."]}}